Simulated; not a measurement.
{"formula": "ZnAl2GeN4", "space_group": "I-42m", "property": "point defect", "of": {"defect": "interstitial H"}, "method": {"name": "r²SCAN supercell at one k-point, searched from several starting structures in PBEsol, corrected for its size, and set against HSE06's band edges", "program": "VASP 6.6.1, with our DFT code for the band edges and the permittivity, and pydefect 0.10.1 for the correction", "known_error": "Hydrogen's levels were 0.07 eV from measured ones on average in eight semiconductors, though in wide gaps it came out deep where a shallow state is also seen; formation energies were 0.5 eV off for Schottky and Frenkel pairs, nearly all in halides, and a like calculation of neutral oxygen vacancies was 0.8 eV off."}, "notes": ["Charges from +1 to −1 were calculated, in a supercell of 80 atoms whose images lie 9.8 Å apart. There, at one mean-value k-point, away from Γ, VASP relaxed ten defect structures with PBEsol, and then, with r²SCAN, the best at each charge that the defect held. A relaxation stops, often at its first step in the second functional, once it is predicted to gain under 4 meV more in the first or 8 meV in the second, and that gain is counted. One that runs out of steps may have up to 50 meV left. The size correction (after Kumagai and Oba) uses a static permittivity of 8.8 to 9.0 by axis.", "Only its likeliest places were calculated, so a lower one may have been missed. Only the nearest neighbours are listed, so longer bonds may be left out. HSE06 often makes so wide a gap too narrow, by a few tenths of an eV or, in the widest, by over 2 eV, so levels may lie further from one edge or both than is given, and one just inside the true gap may be missed. The edges' error also passes into the formation energies of charged states, and of those with a shallow or localised carrier.", "The remaining notes are on the crystal's structure and ground state.", "The gap in r²SCAN is typically 20 to 30% too narrow, by our tests."], "structure": {"cell": {"a": 4.462, "c": 8.725}, "sites": [["Zn", "2a", 0, 0, 0], ["Al", "4d", 0, 0.5, 0.25], ["Ge", "2b", 0, 0, 0.5], ["N", "8i", 0.2334, 0.2334, 0.3693]], "relaxed_in": "r²SCAN", "starting_structure": "a calculated one from the Alexandria database"}, "values": {"host_band_gap_eV": 4.23, "stable_charges": [1, -1], "transition_levels": [{"charges": "+1/-1", "above_valence_band_eV": 3.14, "below_conduction_band_eV": 1.09}], "formation_energy_with_fermi_level_at_valence_band_top_eV": {"+1": -0.48, "0": 3.53, "-1": 5.79}, "formation_energy_with_fermi_level_in_mid_gap_eV": 1.63, "growth_for_these_energies": {"favours_the_defect": "most", "chemical_potentials_from_elements_at_0_K_eV": {"H": -0.71}, "in_equilibrium_with": ["H₂ gas at 1000 K and 1 bar"]}}, "ground_state": {"method": "r²SCAN", "program": "our DFT code", "energy_above_hull_meV_per_atom": 9, "magnetic_order": "none"}, "notes_on_the_results": {"notes": ["Aligned by the mean electrostatic potential, HSE06's valence-band top lies 0.66 eV below r²SCAN's, and its conduction-band bottom 0.15 eV above r²SCAN's, whose gap is 3.41 eV with the supercell's settings. Unless it is said below, a deep level stays put while those edges move, so its depth changes by that edge's shift.", "The level (+1/−1) takes more than one electron at once (negative U), and there the charge 0 lies 0.87 eV higher.", "At a charge of +1, it has 1 N at 1.03 Å. At a charge of −1, it has 2 Al at 1.80 Å, 1 Ge at 1.85 Å and 1 Zn at 1.87 Å.", "H₂ is taken as no richer than at 1000 K and 1 bar, and all else is at 0 K. With the Fermi level less than 0.48 eV above the valence-band top its energy is below zero, so it would form until it had pushed the Fermi level back."]}, "run_times": {"this_property": ["Our DFT code, r²SCAN single point (8 atoms, 5×5×5 k-mesh): 6 s on 4 vCPUs (Intel Xeon Platinum 8259CL).", "Our DFT code, HSE06 single point (8 atoms, 75 k-points): 10 s on 16 vCPUs (AMD EPYC).", "Our DFT code, r²SCAN single point with band energies (8 atoms, 245 k-points, bands at 4 k-points): 5 s on 4 vCPUs (Intel Xeon 6975P-C).", "Our DFT code, r²SCAN DFPT Γ-point phonons, permittivity and Born charges with their ground state (8 atoms, 5×5×5 k-mesh, further k-points of its own for the field's response): 36 s on 4 vCPUs (Intel Xeon Platinum 8375C).", "pydefect, finite-size charge corrections, 13 runs: 1 to 3 s each on 4 vCPUs, summing to 27 s.", "Its runs, timed or not, include those on the perfect crystal, and any on an element, but not those behind its hull of competing phases."]}}